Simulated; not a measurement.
{"formula": "BaAu2Sb2", "space_group": "P2_1/m", "property": "surface energy and work function", "of": {"face": "(1 1 -2)", "termination": "Au, with Sb at 0.11 Å beneath it as cut"}, "method": {"name": "r²SCAN+rVV10 on a slab", "program": "dft", "known_error": "In our r²SCAN tests, work functions were 0.2 eV too low on average and up to 0.7 (37 faces of 16 crystals), and five elements' mean surface energies within 21% of measurement; compounds' are untested."}, "notes": ["The surface stress is rough: in our test on one face of a metal, it went from 0.8 to 1.9 N/m with the mesh and the thickness.", "The cut breaks 9.0 Au–Sb (2.82 to 2.87 Å), 9.0 Ba–Au (3.63 to 3.91 Å), 9.0 Ba–Sb (3.58 to 3.83 Å) and 1.1 Au–Au (3.07 Å) bonds per nm², for the two new faces together.", "The slab is bare and stoichiometric. A learned potential (PET-OMat) chose its cut and starting positions, from which r²SCAN+rVV10 relaxed it, with its middle held. A reconstruction may have been missed, and no other thickness was tried.", "The values leave out spin–orbit coupling."], "values": {"surface_energy_J_per_m2": 0.65, "work_function_eV": 4.0, "tensile_surface_stress_averaged_over_directions_N_per_m": 0.7, "outer_atoms_move_out_from_slab_middle_A": {"Au": -0.51}}, "structure": {"cell": {"a": 4.938, "b": 4.844, "c": 10.983, "beta": 90.99}, "sites": [["Ba", "2e", 0.2392, 0.25, 0.2442], ["Au", "2e", 0.2488, 0.25, 0.6301], ["Au", "2e", 0.8093, 0.25, 0.0019], ["Sb", "2e", 0.3029, 0.25, 0.8764], ["Sb", "2e", 0.7478, 0.25, 0.5007]], "relaxed_in": "r²SCAN+rVV10", "starting_structure": "a calculated one from the Materials Project", "slab": {"atoms": 40, "thickness_A": 11.8, "surface_cell": {"a": 6.92, "b": 12.91, "gamma": 90.0}}}, "ground_state": {"method": "r²SCAN+rVV10", "program": "dft", "energy_above_hull_meV_per_atom": 0, "magnetic_order": "none"}, "run_times": {"this_property": ["The learned potential PET-OMat, first guess at the structure, which DFT may not use (10 atoms): 17 s on 4 vCPUs (AMD EPYC).", "The learned potential PET-OMat, screening and relaxations of candidate slabs, 3 runs (at most 112 atoms): from 35 s (1 face) to 6.6 min (15 faces) on 16 vCPUs, summing to 8.0 min.", "r²SCAN+rVV10 relaxation in a fixed cell, 5 runs (cell with vacuum): from 29 s (10 atoms, 64 k-points, 5 steps) to 2.1 min (40 atoms, 18 k-points, 7 steps) on 16 vCPUs (AMD EPYC), summing to 6.1 min.", "r²SCAN+rVV10 single point, 9 runs: from 25 s (10 atoms, 132 k-points, cell with vacuum) to 91 s (40 atoms, 40 k-points, cell with vacuum) on 16 vCPUs (AMD EPYC), summing to 7.2 min.", "Together these used 5.7 vCPU-hours.", "These runs were for 5 cuts of its faces together."]}}